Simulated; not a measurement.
{"formula": "La2MnSb4", "space_group": "P-4m2", "property": "orbital make-up of the electronic states", "method": {"name": "r²SCAN+rVV10, with Löwdin's projections of the states", "program": "our DFT code", "known_error": "In our tests on 61 crystals, our DFT code and VASP agreed within 0.05 eV on a centre and 1 point on a share nine times in ten, but another choice of orbitals often changes a share by 10 to 60% of itself, and typically moves a centre by 0.1 eV, or by 0.3 for an early metal's d and 0.7 for a metal's p."}, "notes": ["Our DFT code projects the states on free atoms' orbitals, made orthogonal by Löwdin's method, and our own script averages over energy, so counts and shares are approximate.", "A shell's centre is the mean energy of the middle 80% of its filled states, over all its element's atoms, and its marks are the means around their 10% and 90% points. Its count includes its share of the bonds, so a formally empty shell has one too.", "Energies are from the Fermi level, and states are counted down to −12 eV, or −17 for La 5d, Sb 5s and Sb 5p. A shell may have gaps between its marks, so its centre is a mean and needn't be a level. Weight in a distant band can pull a mark far out, and the centre too.", "Densities of states are of both spins, and are converged to about 5%, except beside narrow peaks and in dips. Those at the Fermi level are averaged over about 0.1 eV, so beside a steep edge they take in its tail.", "The rest of the states lies in shells that aren't named, such as most elements' outer s, or in no orbital, as between the atoms. Most metals' empty p shells aren't projected on, so their neighbours' counts and shares take in part of that weight.", "The d shell of La is wide enough to take in part of the neighbours' states, so its weight in the filled states and at the Fermi level can be too high.", "The f shell of La is empty in the free atom, so its count is mixed in from other states, and its weight in the filled states and at the Fermi level depends much on the projection.", "These states are calculated without spin–orbit coupling, which would split Sb 5p.", "The remaining notes are on the crystal's structure and ground state.", "r²SCAN+rVV10 can give a metal moments that are too large, or that the real one lacks, and can choose the wrong order."], "values": {"filled_shells": {"La 5d": {"electrons_per_atom": 2.2, "centre_eV": null, "lower_mark_eV": null, "upper_mark_eV": -0.8}, "La 4f": {"electrons_per_atom": 0.2, "centre_eV": -1.51, "lower_mark_eV": -4.8, "upper_mark_eV": -0.3}, "Mn 3d": {"electrons_per_atom": 5.4, "centre_eV": -3.68, "lower_mark_eV": -4.4, "upper_mark_eV": -1.8}, "Sb 5s": {"electrons_per_atom": 1.6, "centre_eV": -9.12, "lower_mark_eV": -10.5, "upper_mark_eV": -5.9}, "Sb 5p": {"electrons_per_atom": 3.6, "centre_eV": -2.36, "lower_mark_eV": -4.7, "upper_mark_eV": -0.9}}, "states_at_the_fermi_level_per_eV_per_atom": 0.33, "mean_states_per_eV_per_atom_in_ranges_from_the_fermi_level": {"−1.5 to 0 eV": 0.63, "−0.3 to 0 eV": 0.26, "0 to 0.3 eV": 0.31, "0 to 1.5 eV": 0.57}, "shares_at_the_fermi_level_percent": {"Sb 5p": 58, "La 5d": 19, "La 4f": 8, "Mn 3d": 6, "Sb 5s": 5, "the rest": 4}, "states_at_the_fermi_level_per_eV_per_atom_of_its_element": {"La 5d": 0.22, "La 4f": 0.087, "Mn 3d": 0.14, "Sb 5s": 0.028, "Sb 5p": 0.33}}, "structure": {"cell": {"a": 4.428, "c": 10.388}, "sites": [["La", "2g", 0, 0.5, 0.2524], ["Mn", "1a", 0, 0, 0], ["Sb", "1c", 0.5, 0.5, 0.5], ["Sb", "1d", 0, 0, 0.5], ["Sb", "2g", 0, 0.5, 0.8562]], "relaxed_in": "r²SCAN+rVV10", "starting_structure": "a calculated one from the Materials Project"}, "ground_state": {"method": "r²SCAN+rVV10", "program": "our DFT code", "energy_above_hull_meV_per_atom": 36, "magnetic_order": "ferromagnetic"}, "notes_on_the_results": {"notes": ["Part of La 5d lies far down, among the s bands, which pull its lower mark down to −8.0 eV, and can pull its centre too, which comes out at −2.52 eV, so neither is given as a value.", "Within 1.5 eV of the Fermi level the density of states, per eV and atom and averaged over about 0.1 eV, is highest (1.38) at −1.40 eV. It stays above half of that from −2.78 to −0.83 eV, which reaches beyond those 1.5 eV. Within 1.5 eV of the Fermi level it is lowest (0.25) at −0.35 eV."]}, "run_times": {"this_property": ["Our DFT code, r²SCAN+rVV10 single point with density of states (7 atoms, 256 k-points, 1,575-point k-mesh for the density of states, spin-polarised): 53 s on 16 vCPUs (AMD EPYC)."]}}